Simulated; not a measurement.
{"material": "amorphous Hf₀.₆Ta₀.₄O₂.₂ on InP", "family": "amorphous insulators on silicon, germanium and other cubic channels", "design": {"channel": "InP", "host": "Hf", "guest": "Ta", "share": 0.4, "nitrogen": 0}, "what": "one cell of amorphous Hf₀.₆Ta₀.₄O₂.₂", "formula": "Hf18Ta12O66", "method": "Quenched from the melt with the learned potential PET-MAD, which also gave the vibrations, and relaxed with its cell in r²SCAN (our DFT code). The gap with vibrations is from one snapshot, so its difference from the gap at rest is noisy. A gap is at Γ. It passes over one filled level for every 20 anions, and up to as many empty ones that are spread over fewer than ten atoms. The optical permittivity is from r²SCAN in VASP.", "check_against_measurements": {"summary": "This method failed its check, against internal photoemission from one group on 12 channels and photoemission from seven groups on silicon. Between channels, a change in the insulator's conduction edge over the channel's valence edge was 0.68 eV off (root mean square), where 0.5 was allowed and predicting no change gives 0.70. A change of insulator was 0.69 eV off for electrons, against 0.64, and 0.87 for holes, against 0.92. Without silica, both were about twice as far off as predicting no change. Against internal photoemission, the conduction edges of insulators other than silica lay 0.5 eV too low on silicon, on average, and 0.5 eV too high on germanium. Barriers for holes were 0.7 eV too high on average, and Al₂O₃'s and HfO₂'s on silicon 0.9 to 2.3 eV too high. Nine of the alloy channels weren't compared, SiGe among them. The channel's gap, which the barrier for electrons subtracts, is unchecked, as are the density, the permittivity and the bonds.", "properties": {}}, "caveats": ["By our own rule, a cell is partly crystallised if its cations' strongest Bragg peak is over half a perfect crystal's. Glassy ones have 0.15 to 0.4 of it, and some lie between.", "The hybrid's gaps of these glasses can miss those of real films by about 2 eV either way. Silica's is 9.9 eV against a measured 8.9 (Afanas'ev and Stesmans, 2000)."], "quench_ps": 14.1, "partly_crystallised": false, "density_g_cm3": 7.596, "optical_permittivity_zz": 3.871, "gap_ev": {"r2scan": 4.096, "hse06": 5.172, "dielectric_dependent_pbe0": 6.02, "dielectric_dependent_pbe0_with_vibrations": 5.961}, "cations": {"Hf": {"anions_around": 6.278, "median_bond_angstrom": 2.103}, "Ta": {"anions_around": 5.417, "median_bond_angstrom": 1.96}}, "largest_force_left_ev_angstrom": 0.058, "structure_from_learned_potential": {"lattice_angstrom": [[11.202, 0.0, 0.0], [0.0, 11.202, 0.0], [0.0, 0.0, 11.202]], "sites_fractional": [["Ta", 0.3196, 0.9325, 0.8586], ["Hf", 0.8073, 0.8258, 0.05], ["O", 0.7779, 0.2498, 0.0715], ["Hf", 0.6177, 0.2891, 0.9996], ["O", 0.2579, 0.2166, 0.0944], ["O", 0.6724, 0.8491, 0.1714], ["O", 0.2283, 0.0612, 0.8004], ["Hf", 0.1186, 0.1442, 0.6843], ["O", 0.9582, 0.708, 0.4626], ["O", 0.1973, 0.0851, 0.2876], ["O", 0.5137, 0.7735, 0.3091], ["O", 0.0705, 0.5892, 0.29], ["Hf", 0.6109, 0.0378, 0.8489], ["O", 0.6391, 0.3239, 0.5924], ["O", 0.6982, 0.0982, 0.2651], ["O", 0.3215, 0.5959, 0.2738], ["O", 0.5147, 0.4721, 0.7114], ["O", 0.2134, 0.474, 0.8232], ["O", 0.889, 0.8671, 0.6557], ["O", 0.3179, 0.4689, 0.0822], ["Hf", 0.944, 0.2499, 0.4777], ["O", 0.9846, 0.0717, 0.7979], ["Ta", 0.8574, 0.9525, 0.7965], ["O", 0.3709, 0.3038, 0.8816], ["Ta", 0.3645, 0.7195, 0.3889], ["O", 0.749, 0.6607, 0.0824], ["Ta", 0.017, 0.7544, 0.2998], ["O", 0.7287, 0.0283, 0.6968], ["O", 0.9513, 0.7697, 0.1518], ["O", 0.9916, 0.5729, 0.8811], ["Hf", 0.1241, 0.2342, 0.2329], ["Ta", 0.1827, 0.5446, 0.1707], ["Ta", 0.8385, 0.1323, 0.183], ["Ta", 0.5371, 0.4749, 0.5294], ["O", 0.8622, 0.9855, 0.1187], ["O", 0.8529, 0.3457, 0.8498], ["O", 0.4565, 0.0392, 0.2423], ["Ta", 0.4041, 0.1174, 0.1091], ["O", 0.0192, 0.5434, 0.6051], ["O", 0.0263, 0.0781, 0.5323], ["O", 0.2946, 0.3339, 0.301], ["Hf", 0.6055, 0.947, 0.3144], ["Hf", 0.4352, 0.4276, 0.2266], ["Ta", 0.1005, 0.6993, 0.58], ["O", 0.8674, 0.4013, 0.4354], ["O", 0.728, 0.8779, 0.8897], ["O", 0.4597, 0.6285, 0.4846], ["Hf", 0.9877, 0.4368, 0.7578], ["O", 0.4864, 0.9152, 0.8752], ["O", 0.7728, 0.629, 0.3348], ["O", 0.7977, 0.1281, 0.4999], ["O", 0.7939, 0.0836, 0.9063], ["O", 0.9472, 0.1824, 0.3035], ["Ta", 0.404, 0.0044, 0.5703], ["Ta", 0.0758, 0.714, 0.9044], ["O", 0.3296, 0.0015, 0.0206], ["O", 0.1245, 0.7109, 0.7444], ["O", 0.341, 0.8897, 0.4434], ["O", 0.2379, 0.2771, 0.6553], ["O", 0.6729, 0.5682, 0.5397], ["O", 0.9524, 0.8331, 0.9086], ["Hf", 0.8471, 0.5555, 0.5051], ["O", 0.1149, 0.281, 0.4184], ["Hf", 0.6853, 0.4017, 0.7648], ["Hf", 0.9275, 0.2048, 0.928], ["O", 0.4917, 0.2873, 0.1319], ["O", 0.9885, 0.9217, 0.3568], ["O", 0.7505, 0.8915, 0.4039], ["O", 0.3527, 0.8959, 0.6856], ["O", 0.8244, 0.4897, 0.6853], ["O", 0.1788, 0.8042, 0.3094], ["O", 0.3624, 0.4218, 0.5478], ["O", 0.5583, 0.9857, 0.4905], ["O", 0.6317, 0.2336, 0.8252], ["O", 0.5437, 0.1116, 0.0053], ["Hf", 0.1612, 0.9678, 0.415], ["Hf", 0.2242, 0.3494, 0.9695], ["Hf", 0.6306, 0.1459, 0.5773], ["O", 0.4502, 0.1779, 0.5053], ["O", 0.9953, 0.2839, 0.6479], ["O", 0.1089, 0.8634, 0.5569], ["O", 0.529, 0.402, 0.3795], ["O", 0.6331, 0.4443, 0.9282], ["O", 0.0011, 0.1832, 0.0897], ["O", 0.2245, 0.8096, 0.9136], ["Hf", 0.3442, 0.4005, 0.7357], ["Hf", 0.2966, 0.2723, 0.4739], ["O", 0.1068, 0.3996, 0.1286], ["Hf", 0.8771, 0.9577, 0.4996], ["O", 0.5568, 0.5516, 0.1883], ["Ta", 0.6613, 0.6737, 0.224], ["O", 0.0815, 0.2875, 0.8674], ["O", 0.1426, 0.6503, 0.0539], ["O", 0.2381, 0.6605, 0.5028], ["O", 0.5055, 0.0759, 0.6989], ["O", 0.2488, 0.0831, 0.5403]]}, "structure_after_r2scan": {"lattice_angstrom": [[11.054, 0.139, -0.348], [0.139, 11.172, 0.186], [-0.348, 0.186, 11.417]], "sites_fractional": [["Ta", 0.3318, 0.9179, 0.8599], ["Hf", 0.7947, 0.8304, 0.0552], ["O", 0.7485, 0.2528, 0.0744], ["Hf", 0.5867, 0.305, 0.9897], ["O", 0.2548, 0.2159, 0.0905], ["O", 0.6657, 0.8511, 0.1768], ["O", 0.2336, 0.0452, 0.7948], ["Hf", 0.1246, 0.1372, 0.6774], ["O", 0.9544, 0.7101, 0.4604], ["O", 0.1909, 0.0894, 0.2893], ["O", 0.5071, 0.7709, 0.3085], ["O", 0.0681, 0.5882, 0.2919], ["Hf", 0.6167, 0.0498, 0.8513], ["O", 0.6437, 0.3204, 0.5987], ["O", 0.696, 0.0927, 0.2694], ["O", 0.3181, 0.5937, 0.2786], ["O", 0.516, 0.468, 0.7076], ["O", 0.2158, 0.4653, 0.8078], ["O", 0.8881, 0.8711, 0.6613], ["O", 0.3127, 0.4772, 0.0854], ["Hf", 0.9403, 0.2491, 0.4725], ["O", 0.9933, 0.0709, 0.7948], ["Ta", 0.8636, 0.9545, 0.7976], ["O", 0.3916, 0.3175, 0.9009], ["Ta", 0.3599, 0.7209, 0.3857], ["O", 0.7322, 0.6655, 0.0833], ["Ta", 0.0149, 0.7552, 0.3037], ["O", 0.7301, 0.0405, 0.7018], ["O", 0.9409, 0.7716, 0.1584], ["O", 0.0116, 0.5685, 0.8767], ["Hf", 0.1138, 0.2402, 0.2314], ["Ta", 0.1755, 0.5418, 0.1769], ["Ta", 0.8232, 0.1379, 0.1792], ["Ta", 0.5342, 0.4713, 0.5333], ["O", 0.8441, 0.9911, 0.1145], ["O", 0.8649, 0.3409, 0.8464], ["O", 0.4523, 0.0351, 0.2384], ["Ta", 0.404, 0.114, 0.1014], ["O", 0.025, 0.5447, 0.6058], ["O", 0.03, 0.08, 0.5267], ["O", 0.2805, 0.344, 0.2976], ["Hf", 0.6069, 0.9436, 0.3201], ["Hf", 0.434, 0.4215, 0.2315], ["Ta", 0.1014, 0.6998, 0.5825], ["O", 0.8609, 0.4056, 0.4408], ["O", 0.7333, 0.8858, 0.8882], ["O", 0.455, 0.6279, 0.4888], ["Hf", 0.9995, 0.4333, 0.7556], ["O", 0.4992, 0.9195, 0.8824], ["O", 0.7679, 0.6291, 0.3342], ["O", 0.8008, 0.1225, 0.4986], ["O", 0.8051, 0.0879, 0.9024], ["O", 0.9354, 0.2009, 0.297], ["Ta", 0.4103, 0.9989, 0.5731], ["Ta", 0.0861, 0.7133, 0.9031], ["O", 0.3308, 0.9966, 0.0134], ["O", 0.1237, 0.7231, 0.743], ["O", 0.3418, 0.8873, 0.4471], ["O", 0.2533, 0.2623, 0.6586], ["O", 0.6695, 0.5645, 0.5358], ["O", 0.9607, 0.8313, 0.9115], ["Hf", 0.8444, 0.5578, 0.507], ["O", 0.111, 0.2812, 0.417], ["Hf", 0.6962, 0.401, 0.7683], ["Hf", 0.9437, 0.1971, 0.924], ["O", 0.4861, 0.2852, 0.138], ["O", 0.9873, 0.9257, 0.3474], ["O", 0.7549, 0.8839, 0.4124], ["O", 0.3664, 0.8891, 0.6888], ["O", 0.8311, 0.4932, 0.6857], ["O", 0.1804, 0.8042, 0.3102], ["O", 0.3556, 0.4208, 0.5495], ["O", 0.5607, 0.9824, 0.4918], ["O", 0.6274, 0.2407, 0.8308], ["O", 0.5404, 0.1156, 0.0023], ["Hf", 0.1639, 0.9679, 0.4111], ["Hf", 0.232, 0.3584, 0.9732], ["Hf", 0.6353, 0.1436, 0.5707], ["O", 0.4498, 0.1759, 0.4989], ["O", 0.0041, 0.2837, 0.6434], ["O", 0.0913, 0.8665, 0.5472], ["O", 0.5196, 0.3945, 0.3892], ["O", 0.6416, 0.4522, 0.9194], ["O", 0.993, 0.1817, 0.0932], ["O", 0.2489, 0.7853, 0.9149], ["Hf", 0.3504, 0.3909, 0.7342], ["Hf", 0.2949, 0.2749, 0.4721], ["O", 0.1015, 0.4022, 0.1187], ["Hf", 0.8924, 0.9487, 0.4989], ["O", 0.5484, 0.5476, 0.1893], ["Ta", 0.6506, 0.6734, 0.2213], ["O", 0.0936, 0.2857, 0.8721], ["O", 0.1335, 0.6592, 0.0658], ["O", 0.236, 0.6674, 0.5058], ["O", 0.5091, 0.0784, 0.6956], ["O", 0.2518, 0.0786, 0.5388]]}, "run_times": ["r²SCAN and HSE06 on the channel's crystal in our DFT code (8 atoms): 28 s on 16 vCPUs (AMD EPYC).", "melt, quench and vibrations of the glass with PET-MAD, 6 runs (96 atoms): 2,324 to 2,488 s each on 4 vCPUs (AMD EPYC).", "r²SCAN relaxation of the glass in our DFT code, 6 runs (96 atoms): 133 to 468 s each on 16 vCPUs (AMD EPYC, Intel Xeon).", "levels of the glass in our DFT code, once with HSE06 and twice with dielectric-dependent PBE0, 6 runs (96 atoms): 323 to 641 s each on 16 vCPUs (AMD EPYC, Intel Xeon).", "melt and quench of the insulator on the channel with PET-MAD, 10 runs (244 atoms): 1,042 to 1,376 s each on 16 vCPUs (AMD EPYC).", "r²SCAN relaxation of the stack in our DFT code, 10 runs (244 atoms): 355 to 905 s each on 16 vCPUs (AMD EPYC, Intel Xeon)."]}